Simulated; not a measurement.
{"formula": "Cu2HgSnTe2S2", "space_group": "C2", "property": "band gap", "method": {"name": "HSE06, without phonons or spin–orbit coupling, but for the values that name the coupling", "program": "dft", "known_error": "In our tests on 80 compounds of Cu or Ag, HSE06 missed the measured gap by 0.35 eV on average, and was usually too narrow."}, "notes": ["The change that spin–orbit coupling makes to the gap is from HSE06 made self-consistent with it.", "The remaining notes are on the crystal's structure and ground state.", "r²SCAN+rVV10 puts Cu's and Ag's filled d levels too high, so such a compound's gap is typically 0.6 to 1.1 eV too narrow, and can close."], "caution": "Some of these results are doubtful; see the notes after them.", "structure": {"cell": {"a": 12.928, "b": 5.87, "c": 5.886, "beta": 116}, "sites": [["Cu", "4c", 0.2498, 0, 0.3033], ["Hg", "2a", 0, 0.4863, 0], ["Sn", "2b", 0, 0.0386, 0.5], ["Te", "4c", 0.1473, 0.763, 0.8891], ["S", "4c", 0.1383, 0.251, 0.3928]], "relaxed_in": "r²SCAN+rVV10", "starting_structure": "a calculated one from the Open Quantum Materials Database"}, "values": {"band_gap_eV": 0.56, "gap_type": "direct", "valence_top_at": "Γ", "conduction_bottom_at": "Γ", "least_direct_gap_eV": 0.56, "band_gap_with_spin_orbit_eV": 0.47, "least_direct_gap_with_spin_orbit_eV": 0.47}, "ground_state": {"method": "r²SCAN+rVV10", "program": "dft", "energy_above_hull_meV_per_atom": 52, "band_gap_eV": 0.0, "band_gap_with_spin_orbit_eV": 0.0, "magnetic_order": "none"}, "notes_on_the_results": {"notes": ["The structure was relaxed as a metal's, since r²SCAN+rVV10 leaves it no gap.", "In so narrow a gap the coupling may have inverted the bands, which this calculation doesn't check."]}, "run_times": {"this_property": ["HSE06 single point with band energies, 4 runs (8 atoms): from 17 s (48 k-points, bands at 1 k-point) to 28 s (75 k-points, bands at 5 k-points) on 16 vCPUs (AMD EPYC), summing to 92 s.", "HSE06 single point, 2 runs (8 atoms): 48 s (75 k-points) and 85 s (48 k-points) on 16 vCPUs (AMD EPYC).", "HSE06+SOC single point with band energies, 4 runs (8 atoms, 48 k-points): from 2.4 min (bands at 2 k-points) to 13 min (bands at 9 k-points) on 16 vCPUs, summing to 28 min.", "Together these used 8.6 vCPU-hours."]}}